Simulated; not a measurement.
{"formula": "Na2ScInS4", "space_group": "P2/m", "property": "spin–orbit splittings at the band edges", "method": {"name": "r²SCAN with spin–orbit coupling", "program": "dft", "known_error": "In our tests on 11 semiconductors with no atom heavier than tellurium, r²SCAN's split-off energies were typically 5% under the measured ones (in Carrier and Wei, arXiv:cond-mat/0403409), while its gaps are usually too narrow, and its spin splittings have had only one test against measurement (Sakano et al., arXiv:1205.3005)."}, "notes": ["The bands, and so the gap, were made self-consistent with spin–orbit coupling, with no atom moved.", "The crystal has an inversion, which with time reversal keeps every level twofold, so no band's spins are split.", "Coordinates of k are in the reciprocal axes of the conventional cell.", "The remaining notes are on the crystal's structure and ground state.", "The gap in r²SCAN is typically 20 to 30% too narrow, by our tests."], "values": {"r²SCAN_gap_without_the_coupling_eV": 1.79, "r²SCAN_gap_with_the_coupling_eV": 1.78, "valence_top_at": "Γ", "conduction_bottom_at": "zone-boundary point k = (0.5, 0.5, −0.5)", "valence_spin_splitting_meV": 0, "valence_spin_splitting_coefficient_α_eV_Å": 0, "conduction_spin_splitting_meV": 0, "conduction_spin_splitting_coefficient_α_eV_Å": 0}, "structure": {"cell": {"a": 6.59, "b": 3.785, "c": 6.973, "beta": 108.65}, "sites": [["Na", "1a", 0, 0, 0], ["Na", "1e", 0.5, 0.5, 0], ["Sc", "1f", 0, 0.5, 0.5], ["In", "1g", 0.5, 0, 0.5], ["S", "2m", 0.2337, 0, 0.7195], ["S", "2n", 0.2586, 0.5, 0.2809]], "relaxed_in": "r²SCAN", "starting_structure": "a calculated one from the Alexandria database"}, "ground_state": {"method": "r²SCAN", "program": "dft", "energy_above_hull_meV_per_atom": 18, "magnetic_order": "none"}, "notes_on_the_results": {"notes": ["Without the coupling, neither edge is a threefold level that lies clear of the other bands, so no split-off energy is given."]}, "run_times": {"this_property": ["r²SCAN+SOC single point with band energies (8 atoms, 54 k-points, with a search for the band edges over many further k-points): 8 s on 16 vCPUs (Intel Xeon)."]}}